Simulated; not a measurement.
{"material": "ZrIr₃ on AlN(0001)", "family": "contacts to nitride semiconductors", "design": {"semiconductor": "AlN", "face": "(0001)", "contact": "ZrIr3"}, "name": "ZrIr₃ on AlN(0001)", "semiconductor": "AlN", "semiconductor_face": "(0001)", "contact": "ZrIr3", "contact_structure": "relaxed from COD 1523584", "contact_space_group": "Pm-3m", "spin": "none, so any magnetic order is left out", "terminating_element": null, "segregated_element": null, "method": "Periodic cells of alternating semiconductor and contact, each with two interfaces and its own orientation of the contact, which takes the strain. The learned potential PET-MAD chose each cell's endings and arrangement. Our DFT code then relaxed all but the semiconductor's middle in r²SCAN (PAW, 480 eV). A barrier joins r²SCAN's Fermi level to the bulk's HSE06 band edges through the electrostatic potential in that middle, with spin–orbit coupling in the valence edge. It is the named face's, and the interface energy is the mean of that face's and the opposite one's. The interface energy is against the bulk semiconductor and the strained contact, whose strain energy is the learned potential's, at the chemical potentials given, which are in the middle of any range that is left free, and against the pure element for any added atoms. That with no reservoir has each cell at the potentials that favour it least, of those that the two crystals allow. A relaxation has settled once its forces are under 0.12 eV/Å and the next step promises under 0.03 eV, or once they are under 0.35 eV/Å and two steps have gained under 0.03 eV.", "check_against_measurements": {"summary": "This method failed its comparison with measurements on such contacts. Against published electron barriers of 13 contacts on GaN and AlN, it was 1.16 eV off (root mean square), though studies of n-type and p-type layers differ by more than that among themselves. Within one study, the difference between two contacts was 1.00 eV off, which is worse than the 0.42 eV of predicting none. AlGaN₂, BN, most compounds and interface energies are unchecked. That comparison came before the search was made to favour stoichiometric faces, and a rerun of most of its cases was still worse than predicting none. The calculated gaps of GaN and AlN are 3.15 and 5.61 eV, against a measured 3.43 (Liu et al., MRS Proceedings) and 6.02 (Physical Review B 82, 075208, 2010). So these values are this method's, and aren't known to be a real contact's.", "properties": {}}, "notes": ["with one cell, the barrier is that of the arrangement found, and another search could give a different one", "on this polar face the barrier is rough, as the potential's slope in the semiconductor's middle is followed in a straight line to the face", "every interface is clean and at 0 K; the search lets the outer 3 to 4 Å of each crystal mix, which for a reactive metal can take up most or all of the contact, as that may be only 11 Å thick", "the search is short and can miss the lowest arrangement, and the barriers have no image lowering or band bending", "the k-mesh is shifted to leave out the zone's centre, so states at a band's very edge aren't sampled; a negative barrier means that the Fermi level lies in the band, and its size is rough", "VASP supplied the band edges' small steps from the k-mesh to the true extrema, and the spin–orbit shift", "in choosing the cells, any more or less N than a stoichiometric face has was priced at whichever end of the semiconductor's range of chemical potentials favours it least", "the search could add or remove outer atoms, so the element that meets the contact needn't be the one that usually ends this face"], "electron_barrier_eV": 2.96, "hole_barrier_eV": 2.64, "hse06_band_gap_eV": 5.61, "interface_energy_J_per_m2": 2.14, "interface_energy_with_no_reservoir_J_per_m2": 2.77, "values_are": "means over the cells", "cells_without_a_result": 0, "barrier_standard_error_eV": 0.27, "barrier_standard_error_is": "from the 0.27 eV by which such a contact's cells usually scatter", "chemical_potentials_against_the_elements_eV": {"Al": -1.63, "N": -1.63, "Zr": -1.61, "Ir": -0.54}, "cells": [{"contact_face": "(100)", "contact_strains_percent": [-0.1, -3.8], "area_angstrom2": 75.2, "formula": "Al81Ir49N81Zr20", "electron_barrier_eV": 2.96, "hole_barrier_eV": 2.64, "interface_energy_J_per_m2": 2.14, "rough_electron_barrier_at_the_opposite_face_eV": 2.89, "k_mesh": [6, 2, 1], "largest_force_eV_per_angstrom": 0.021, "relaxation_settled": true, "thickest_mixed_layer_angstrom": 0.0, "contact_atoms": 69, "contact_atoms_over_3.6_angstrom_from_the_semiconductors": 50, "structure_from_the_learned_potential": {"lattice_angstrom": [[0.0, 5.38, 0.0], [-13.977, -2.69, 0.0], [3.37, 0.187, 37.134]], "species": ["Ir", "Ir", "Ir", "Ir", "Ir", "Ir", "Ir", "Ir", "Ir", "Ir", "Zr", "Ir", "Ir", "Ir", "Ir", "Zr", "Zr", "Zr", "Zr", "N", "N", "N", "N", "N", "N", "N", "N", "N", "Al", "Al", "Al", "Al", "Al", "Al", "Al", "Al", "Al", "N", "N", "N", "N", "N", "N", "N", "N", "N", "Al", "Al", "Al", "Al", "Al", "Al", "Al", "Al", "Al", "N", "N", "N", "N", "N", "N", "N", "N", "N", "Al", "Al", "Al", "Al", "Al", "Al", "Al", "Al", "Al", "N", "N", "N", "N", "N", "N", "N", "N", "N", "Al", "Al", "Al", "Al", "Al", "Al", "Al", "Al", "Al", "N", "N", "N", "N", "N", "N", "N", "N", "N", "Al", "Al", "Al", "Al", "Al", "Al", "Al", "Al", "Al", "N", "N", "N", "N", "N", "N", "N", "N", "N", "Al", "Al", "Al", "Al", "Al", "Al", "Al", "Al", "Al", "N", "N", "N", "N", "N", "N", "N", "N", "N", "Al", "Al", "Al", "Al", "Al", "Al", "Al", "Al", "Al", "N", "N", "N", "N", "N", "N", "N", "N", "N", "Al", "Al", "Al", "Al", "Al", "Al", "Al", "Al", "Al", "N", "N", "N", "N", "N", "N", "N", "N", "N", "Al", "Al", "Al", "Al", "Al", "Al", "Al", "Al", "Al", "Ir", "Ir", "Ir", "Zr", "Ir", "Zr", "Ir", "Zr", "Zr", "Zr", "Ir", "Ir", "Ir", "Ir", "Ir", "Ir", "Ir", "Ir", "Ir", "Ir", "Zr", "Zr", "Zr", "Zr", "Zr", "Ir", "Ir", "Ir", "Ir", "Ir", "Ir", "Ir", "Ir", "Ir", "Ir", "Ir", "Ir", "Ir", "Ir", "Ir", "Zr", "Zr", "Zr", "Zr", "Zr", "Ir", "Ir", "Ir", "Ir", "Ir"], "cartesian_positions_angstrom": [[-1.075, 4.105, -14.374], [-6.69, 1.416, -14.374], [-6.69, -1.274, -14.369], [-1.075, 1.415, -14.37], [-9.487, 1.404, -14.331], [-12.255, 1.402, -14.331], [-3.885, 1.406, -14.314], [-12.256, -1.258, -14.322], [-9.49, -1.255, -14.319], [-3.88, 4.096, -14.314], [-10.872, 2.756, -12.431], [-8.011, 2.759, -12.389], [-13.736, -2.623, -12.388], [-2.292, 2.742, -12.374], [-5.472, 0.052, -12.374], [-2.633, 0.065, -12.298], [-5.134, 2.755, -12.297], [-8.273, 0.09, -12.284], [-13.466, 0.088, -12.286], [-1.543, 2.686, -10.323], [-6.224, -0.004, -10.324], [-12.462, -0.008, -10.307], [-9.279, -0.009, -10.307], [-7.764, 2.675, -10.267], [-13.977, 2.676, -10.266], [-10.87, 2.698, -10.251], [-3.061, 0.003, -10.169], [-4.703, 2.693, -10.169], [-10.871, -0.873, -9.711], [-9.326, 1.787, -9.691], [-12.416, 1.788, -9.691], [-3.118, 1.809, -9.665], [-4.648, -0.88, -9.667], [-1.53, 4.454, -9.635], [-6.235, 1.765, -9.635], [-7.756, -0.94, -9.629], [-0.01, 1.751, -9.629], [-10.871, -0.886, -7.805], [-12.425, 1.791, -7.789], [-9.316, 1.791, -7.788], [-4.668, -0.884, -7.766], [-3.097, 1.806, -7.765], [-0.009, 1.785, -7.765], [-7.757, -0.905, -7.764], [-1.536, 4.468, -7.758], [-6.23, 1.778, -7.758], [-10.871, 2.696, -7.197], [-3.103, 0.004, -7.182], [-4.663, 2.694, -7.182], [-9.323, 0.002, -7.181], [-12.42, 0.002, -7.181], [-13.968, 2.678, -7.155], [-7.774, 2.678, -7.155], [-6.209, -0.006, -7.144], [-1.556, 2.684, -7.144], [-12.422, -0.001, -5.286], [-9.32, -0.001, -5.285], [-10.871, 2.691, -5.293], [-6.215, -0.002, -5.263], [-7.77, 2.688, -5.27], [-3.104, -0.002, -5.282], [-4.662, 2.688, -5.282], [0.004, -0.002, -5.271], [-1.551, 2.687, -5.263], [0.004, 1.793, -4.673], [-10.871, -0.899, -4.682], [-12.419, 1.792, -4.679], [-7.769, -0.897, -4.673], [-9.323, 1.792, -4.679], [-4.656, 4.48, -4.678], [-6.212, 1.794, -4.674], [-1.553, 4.484, -4.674], [-3.109, 1.79, -4.678], [0.0, 1.793, -2.781], [-10.871, -0.897, -2.781], [-12.424, 1.793, -2.781], [-7.765, -0.897, -2.781], [-9.318, 1.793, -2.781], [-4.659, 4.483, -2.781], [-6.212, 1.793, -2.781], [-1.553, 4.483, -2.781], [-3.106, 1.793, -2.781], [-12.424, 0.0, -2.193], [-9.318, 0.0, -2.193], [-10.871, 2.69, -2.193], [-6.212, 0.0, -2.193], [-7.765, 2.69, -2.193], [-3.106, 0.0, -2.193], [-4.659, 2.69, -2.193], [0.0, 0.0, -2.193], [-1.553, 2.69, -2.193], [-12.424, 0.0, -0.294], [-9.318, 0.0, -0.294], [-10.871, 2.69, -0.294], [-6.212, 0.0, -0.294], [-7.765, 2.69, -0.294], [-3.106, 0.0, -0.294], [-4.659, 2.69, -0.294], [0.0, 0.0, -0.294], [-1.553, 2.69, -0.294], [0.0, 1.793, 0.294], [-10.871, -0.897, 0.294], [-12.424, 1.793, 0.294], [-7.765, -0.897, 0.294], [-9.318, 1.793, 0.294], [-4.659, 4.483, 0.294], [-6.212, 1.793, 0.294], [-1.553, 4.483, 0.294], [-3.106, 1.793, 0.294], [0.0, 1.793, 2.193], [-10.871, -0.897, 2.193], [-12.424, 1.793, 2.193], [-7.765, -0.897, 2.193], [-9.318, 1.793, 2.193], [-4.659, 4.483, 2.193], [-6.212, 1.793, 2.193], [-1.553, 4.483, 2.193], [-3.106, 1.793, 2.193], [-12.424, 0.0, 2.781], [-9.318, 0.0, 2.781], [-10.871, 2.69, 2.781], [-6.212, 0.0, 2.781], [-7.765, 2.69, 2.781], [-3.106, 0.0, 2.781], [-4.659, 2.69, 2.781], [0.0, 0.0, 2.781], [-1.553, 2.69, 2.781], [-12.43, -0.005, 4.69], [-9.31, 0.004, 4.684], [-10.866, 2.684, 4.69], [-6.22, -0.002, 4.688], [-7.767, 2.699, 4.682], [-3.098, -0.002, 4.688], [-4.66, 2.684, 4.694], [-0.008, 0.004, 4.684], [-1.55, 2.698, 4.682], [-0.015, 1.791, 5.275], [-10.861, -0.893, 5.247], [-12.435, 1.797, 5.248], [-7.771, -0.898, 5.289], [-9.302, 1.792, 5.273], [-4.66, 4.489, 5.248], [-6.229, 1.793, 5.26], [-1.546, 4.481, 5.288], [-3.09, 1.794, 5.257], [-10.855, -0.892, 7.142], [-4.66, -0.891, 7.144], [-12.442, 1.797, 7.144], [-3.075, 1.795, 7.161], [-6.244, 1.796, 7.166], [-9.287, 1.795, 7.192], [-0.031, 1.794, 7.196], [-1.538, 4.483, 7.222], [-7.776, -0.896, 7.225], [-4.658, 2.673, 7.646], [-10.872, 2.68, 7.669], [-12.422, -0.01, 7.675], [-3.112, 0.003, 7.735], [-6.204, 0.006, 7.744], [-9.336, 0.014, 7.792], [-13.959, -2.676, 7.798], [-1.563, 2.705, 7.826], [-7.758, 2.705, 7.829], [-4.658, 2.607, 9.505], [-10.893, 2.627, 9.536], [-12.401, -0.058, 9.545], [-3.153, -0.016, 9.637], [-6.161, -0.006, 9.655], [-9.395, 0.039, 9.754], [-13.902, -2.648, 9.772], [-1.598, 2.751, 9.86], [-7.732, 2.755, 9.871], [-4.654, 4.319, 10.177], [-10.927, -1.036, 10.213], [-12.363, 1.662, 10.222], [-3.186, 1.749, 10.297], [-6.134, 1.771, 10.307], [-13.932, -0.792, 10.357], [-9.372, 1.883, 10.356], [-7.761, -0.715, 10.371], [-1.562, 4.656, 10.373], [-4.699, 3.012, 12.618], [-10.319, 2.955, 12.685], [-13.064, 0.258, 12.698], [-7.536, 2.891, 12.733], [-1.938, 0.21, 12.784], [-1.861, 2.892, 12.741], [-7.483, 0.208, 12.79], [-13.162, -2.438, 12.798], [-10.233, 0.262, 12.814], [-4.716, 0.318, 12.858], [-11.703, -1.083, 14.739], [-11.682, 1.612, 14.741], [-6.1, -1.105, 14.742], [-3.307, 4.277, 14.744], [-0.506, 4.263, 14.744], [-8.9, -1.116, 14.745], [-0.513, 1.591, 14.752], [-3.313, 1.623, 14.756], [-8.895, 1.597, 14.753], [-6.098, 1.623, 14.758], [-13.093, -2.437, 16.778], [-10.301, 0.254, 16.774], [-4.706, 0.255, 16.77], [-1.909, 2.946, 16.792], [-7.502, 2.947, 16.793], [-13.089, 0.254, 16.758], [-10.295, 2.945, 16.76], [-4.707, 2.948, 16.773], [-1.913, 0.251, 16.746], [-7.501, 0.251, 16.743], [-11.694, -1.093, 18.768], [-8.897, 1.598, 18.77], [-3.307, 1.599, 18.769], [-0.513, 4.29, 18.772], [-6.106, -1.087, 18.775], [-0.509, 1.598, 18.772], [-11.694, 1.6, 18.769], [-6.106, 1.597, 18.772], [-3.307, 4.29, 18.771], [-8.894, -1.087, 18.772], [-13.081, -2.433, 20.778], [-10.32, 0.258, 20.758], [-4.688, 0.258, 20.761], [-1.924, 2.947, 20.775], [-7.501, 2.95, 20.76], [-13.108, 0.256, 20.795], [-10.294, 2.947, 20.79], [-4.709, 2.948, 20.792], [-1.897, 0.256, 20.795], [-7.505, 0.257, 20.82]]}, "structure_relaxed_in_r2scan": {"lattice_angstrom": [[0.0, 5.38, 0.0], [-13.977, -2.69, 0.0], [3.373, 0.124, 37.154]], "species": ["Ir", "Ir", "Ir", "Ir", "Ir", "Ir", "Ir", "Ir", "Ir", "Ir", "Zr", "Ir", "Ir", "Ir", "Ir", "Zr", "Zr", "Zr", "Zr", "N", "N", "N", "N", "N", "N", "N", "N", "N", "Al", "Al", "Al", "Al", "Al", "Al", "Al", "Al", "Al", "N", "N", "N", "N", "N", "N", "N", "N", "N", "Al", "Al", "Al", "Al", "Al", "Al", "Al", "Al", "Al", "N", "N", "N", "N", "N", "N", "N", "N", "N", "Al", "Al", "Al", "Al", "Al", "Al", "Al", "Al", "Al", "N", "N", "N", "N", "N", "N", "N", "N", "N", "Al", "Al", "Al", "Al", "Al", "Al", "Al", "Al", "Al", "N", "N", "N", "N", "N", "N", "N", "N", "N", "Al", "Al", "Al", "Al", "Al", "Al", "Al", "Al", "Al", "N", "N", "N", "N", "N", "N", "N", "N", "N", "Al", "Al", "Al", "Al", "Al", "Al", "Al", "Al", "Al", "N", "N", "N", "N", "N", "N", "N", "N", "N", "Al", "Al", "Al", "Al", "Al", "Al", "Al", "Al", "Al", "N", "N", "N", "N", "N", "N", "N", "N", "N", "Al", "Al", "Al", "Al", "Al", "Al", "Al", "Al", "Al", "N", "N", "N", "N", "N", "N", "N", "N", "N", "Al", "Al", "Al", "Al", "Al", "Al", "Al", "Al", "Al", "Ir", "Ir", "Ir", "Zr", "Ir", "Zr", "Ir", "Zr", "Zr", "Zr", "Ir", "Ir", "Ir", "Ir", "Ir", "Ir", "Ir", "Ir", "Ir", "Ir", "Zr", "Zr", "Zr", "Zr", "Zr", "Ir", "Ir", "Ir", "Ir", "Ir", "Ir", "Ir", "Ir", "Ir", "Ir", "Ir", "Ir", "Ir", "Ir", "Ir", "Zr", "Zr", "Zr", "Zr", "Zr", "Ir", "Ir", "Ir", "Ir", "Ir"], "cartesian_positions_angstrom": [[-1.08, 4.1, -14.369], [-6.684, 1.41, -14.371], [-6.688, -1.289, -14.367], [-1.077, 1.401, -14.365], [-9.506, 1.405, -14.34], [-12.239, 1.406, -14.339], [-3.885, 1.399, -14.34], [-12.234, -1.287, -14.331], [-9.505, -1.289, -14.33], [-3.88, 4.088, -14.336], [-10.871, 2.732, -12.428], [-7.944, 2.744, -12.325], [-13.797, -2.632, -12.324], [-2.185, 2.734, -12.292], [-5.577, 0.046, -12.293], [-2.698, 0.046, -12.311], [-5.069, 2.738, -12.312], [-8.353, 0.068, -12.343], [-13.387, 0.07, -12.342], [-1.561, 2.688, -10.246], [-6.204, -0.002, -10.247], [-12.463, -0.002, -10.313], [-9.278, -0.004, -10.314], [-7.764, 2.684, -10.227], [-13.977, 2.685, -10.227], [-10.871, 2.696, -10.252], [-3.066, -0.001, -10.165], [-4.699, 2.69, -10.166], [-10.871, -0.87, -9.725], [-9.322, 1.79, -9.698], [-12.42, 1.79, -9.697], [-3.124, 1.8, -9.656], [-4.641, -0.889, -9.656], [-1.534, 4.466, -9.629], [-6.231, 1.776, -9.63], [-7.751, -0.923, -9.632], [-0.014, 1.767, -9.631], [-10.871, -0.885, -7.803], [-12.423, 1.791, -7.78], [-9.318, 1.791, -7.781], [-4.662, -0.889, -7.744], [-3.103, 1.801, -7.744], [-0.003, 1.791, -7.749], [-7.762, -0.899, -7.749], [-1.538, 4.475, -7.736], [-6.226, 1.785, -7.736], [-10.87, 2.697, -7.204], [-3.102, 0.003, -7.173], [-4.663, 2.692, -7.173], [-9.324, 0.004, -7.183], [-12.417, 0.004, -7.183], [-13.966, 2.683, -7.161], [-7.775, 2.683, -7.161], [-6.209, -0.003, -7.149], [-1.556, 2.687, -7.149], [-12.42, 0.001, -5.279], [-9.321, 0.001, -5.279], [-10.871, 2.694, -5.29], [-6.214, -0.002, -5.257], [-7.771, 2.69, -5.266], [-3.104, -0.001, -5.268], [-4.661, 2.689, -5.268], [0.006, 0.0, -5.266], [-1.55, 2.688, -5.257], [0.004, 1.794, -4.679], [-10.871, -0.898, -4.685], [-12.418, 1.794, -4.684], [-7.769, -0.896, -4.679], [-9.324, 1.794, -4.684], [-4.657, 4.482, -4.68], [-6.214, 1.794, -4.679], [-1.551, 4.484, -4.679], [-3.108, 1.792, -4.68], [0.0, 1.793, -2.781], [-10.871, -0.897, -2.781], [-12.424, 1.793, -2.781], [-7.765, -0.897, -2.781], [-9.318, 1.793, -2.781], [-4.659, 4.483, -2.781], [-6.212, 1.793, -2.781], [-1.553, 4.483, -2.781], [-3.106, 1.793, -2.781], [-12.424, 0.0, -2.193], [-9.318, 0.0, -2.193], [-10.871, 2.69, -2.193], [-6.212, 0.0, -2.193], [-7.765, 2.69, -2.193], [-3.106, 0.0, -2.193], [-4.659, 2.69, -2.193], [0.0, 0.0, -2.193], [-1.553, 2.69, -2.193], [-12.424, 0.0, -0.294], [-9.318, 0.0, -0.294], [-10.871, 2.69, -0.294], [-6.212, 0.0, -0.294], [-7.765, 2.69, -0.294], [-3.106, 0.0, -0.294], [-4.659, 2.69, -0.294], [0.0, 0.0, -0.294], [-1.553, 2.69, -0.294], [0.0, 1.793, 0.294], [-10.871, -0.897, 0.294], [-12.424, 1.793, 0.294], [-7.765, -0.897, 0.294], [-9.318, 1.793, 0.294], [-4.659, 4.483, 0.294], [-6.212, 1.793, 0.294], [-1.553, 4.483, 0.294], [-3.106, 1.793, 0.294], [0.0, 1.793, 2.193], [-10.871, -0.897, 2.193], [-12.424, 1.793, 2.193], [-7.765, -0.897, 2.193], [-9.318, 1.793, 2.193], [-4.659, 4.483, 2.193], [-6.212, 1.793, 2.193], [-1.553, 4.483, 2.193], [-3.106, 1.793, 2.193], [-12.424, 0.0, 2.781], [-9.318, 0.0, 2.781], [-10.871, 2.69, 2.781], [-6.212, 0.0, 2.781], [-7.765, 2.69, 2.781], [-3.106, 0.0, 2.781], [-4.659, 2.69, 2.781], [0.0, 0.0, 2.781], [-1.553, 2.69, 2.781], [-12.431, -0.002, 4.684], [-9.309, 0.007, 4.679], [-10.865, 2.688, 4.685], [-6.222, 0.002, 4.681], [-7.769, 2.702, 4.676], [-3.097, 0.001, 4.682], [-4.659, 2.686, 4.685], [-0.008, 0.008, 4.678], [-1.549, 2.703, 4.676], [-0.017, 1.795, 5.283], [-10.861, -0.888, 5.252], [-12.435, 1.801, 5.253], [-7.77, -0.896, 5.297], [-9.301, 1.795, 5.28], [-4.66, 4.492, 5.249], [-6.23, 1.798, 5.264], [-1.546, 4.484, 5.296], [-3.089, 1.798, 5.262], [-10.855, -0.887, 7.138], [-4.66, -0.885, 7.132], [-12.443, 1.803, 7.139], [-3.077, 1.801, 7.154], [-6.244, 1.801, 7.158], [-9.285, 1.801, 7.187], [-0.031, 1.8, 7.193], [-1.537, 4.487, 7.218], [-7.778, -0.89, 7.22], [-4.66, 2.68, 7.658], [-10.87, 2.685, 7.68], [-12.424, -0.002, 7.688], [-3.114, 0.009, 7.744], [-6.203, 0.011, 7.753], [-9.336, 0.02, 7.807], [-13.959, -2.67, 7.815], [-1.566, 2.709, 7.846], [-7.755, 2.711, 7.849], [-4.658, 2.622, 9.495], [-10.89, 2.64, 9.529], [-12.402, -0.045, 9.541], [-3.152, -0.007, 9.624], [-6.163, 0.001, 9.64], [-9.386, 0.04, 9.746], [-13.908, -2.647, 9.763], [-1.593, 2.747, 9.841], [-7.734, 2.749, 9.851], [-4.655, 4.329, 10.177], [-10.929, -1.022, 10.203], [-12.357, 1.676, 10.214], [-3.196, 1.756, 10.294], [-6.124, 1.774, 10.306], [-13.927, -0.787, 10.36], [-9.376, 1.888, 10.358], [-7.754, -0.719, 10.38], [-1.569, 4.654, 10.378], [-4.692, 2.907, 12.65], [-10.368, 2.868, 12.69], [-13.014, 0.172, 12.699], [-7.563, 2.842, 12.711], [-1.951, 0.147, 12.778], [-1.827, 2.839, 12.718], [-7.463, 0.149, 12.786], [-13.233, -2.517, 12.775], [-10.157, 0.178, 12.789], [-4.714, 0.218, 12.854], [-11.691, -1.166, 14.734], [-11.692, 1.525, 14.736], [-6.095, -1.175, 14.737], [-3.307, 4.206, 14.745], [-0.504, 4.196, 14.732], [-8.9, -1.184, 14.731], [-0.51, 1.523, 14.742], [-3.304, 1.542, 14.75], [-8.896, 1.528, 14.74], [-6.102, 1.543, 14.749], [-13.082, -2.51, 16.767], [-10.302, 0.181, 16.759], [-4.699, 0.186, 16.759], [-1.907, 2.869, 16.782], [-7.497, 2.869, 16.779], [-13.09, 0.182, 16.755], [-10.292, 2.874, 16.751], [-4.702, 2.88, 16.762], [-1.903, 0.177, 16.755], [-7.503, 0.176, 16.751], [-11.69, -1.16, 18.774], [-8.896, 1.525, 18.769], [-3.306, 1.528, 18.775], [-0.507, 4.218, 18.781], [-6.101, -1.158, 18.775], [-0.507, 1.525, 18.779], [-11.691, 1.526, 18.776], [-6.102, 1.525, 18.771], [-3.307, 4.222, 18.779], [-8.897, -1.158, 18.773], [-13.073, -2.506, 20.777], [-10.31, 0.183, 20.771], [-4.687, 0.183, 20.772], [-1.922, 2.874, 20.774], [-7.499, 2.874, 20.733], [-13.098, 0.183, 20.807], [-10.3, 2.874, 20.794], [-4.698, 2.873, 20.794], [-1.896, 0.184, 20.807], [-7.499, 0.184, 20.829]]}}], "notes_on_the_results": {"notes": ["the search could add or remove atoms at the chemical potentials given, as if from a reservoir, and the interface energy includes what that gained; had the two crystals been their only source, with pure elements left over, the same cells would give 2.77 J/m², or less if those elements reacted in turn"]}, "run_times": ["structure search with the learned potential PET-MAD, 3 runs (76 to 231 atoms): 572 to 1,162 s each on 16 vCPUs (AMD EPYC, Intel Xeon).", "r²SCAN relaxation in our DFT code (231 atoms): 659 s on 16 vCPUs (AMD EPYC).", "r²SCAN single point in our DFT code (231 atoms): 1,344 s on 16 vCPUs (AMD EPYC)."]}